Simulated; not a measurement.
{"formula": "DyPoBr", "space_group": "Pmmn", "property": "band gap", "method": {"name": "HSE06, without phonons or spin–orbit coupling, but for the values that name the coupling", "program": "our DFT code", "known_error": "We have no test against measurement on compounds of Po or At, and in our tests on 56 of Tl, Pb or Bi, HSE06 without spin–orbit coupling missed the measured gap by 0.5 eV on average, and was usually too wide."}, "notes": ["Real 4f levels can lie within the gap, and absorb light below it.", "In our tests on 16 gaps under 4 eV, HSE06 with the coupling was 0.2 eV narrower than measured on average, and it can be 1 eV narrower in an ionic crystal.", "Coordinates of k are in the reciprocal axes of the conventional cell.", "The remaining notes are on the crystal's structure and ground state.", "Nearly all the compounds of Po from which the hull is built are copies of like elements' compounds, so a missing competing phase is likelier than usual.", "Dy is calculated as trivalent, with its 4f electrons held in the core, so their moment and levels are left out. Its PAW file is pslibrary's, regenerated with an added f projector that was set by agreement with VASP.", "The ground state's values with spin–orbit coupling are our DFT code's without it, plus the changes that VASP finds in r²SCAN, since our DFT code can't add it with our PAW files that hold 4f electrons in the core."], "caution": "The crystal's structure or ground state is in some doubt; see the notes after the results.", "structure": {"origin_choice": 2, "cell": {"a": 4.23, "b": 6.208, "c": 8.169}, "sites": [["Dy", "2a", 0.25, 0.25, 0.1444], ["Po", "2b", 0.25, 0.75, 0.1421], ["Br", "2b", 0.25, 0.75, 0.6291]], "relaxed_in": "r²SCAN+rVV10", "starting_structure": "a calculated one, made by putting other elements into a structure from the Materials Project or the Crystallography Open Database, with its cell estimated from like compounds, by learned potentials and a fit to DFT's volumes"}, "values": {"band_gap_eV": 1.4, "gap_type": "indirect", "valence_top_at": "zone-boundary point k = (0, 0, 0.5)", "conduction_bottom_at": "zone-boundary point k = (0.5, 0, 0)", "least_direct_gap_eV": 1.68, "least_direct_gap_at": "Γ", "band_gap_with_spin_orbit_eV": 1.01, "least_direct_gap_with_spin_orbit_eV": 1.25}, "ground_state": {"method": "r²SCAN+rVV10", "program": "our DFT code", "energy_above_hull_meV_per_atom": 31, "band_gap_eV": 1.09, "band_gap_with_spin_orbit_eV": 0.7, "magnetic_order_without_4f_moments": "none"}, "notes_on_the_results": {"notes": ["The gap with spin–orbit coupling is HSE06's, less the 0.39 eV that the coupling takes from the gap in VASP's r²SCAN on this structure. That is only an estimate, and may be too wide, since VASP's band edges weren't searched for. The least direct gap with it is estimated in the same way. The coupling can't be added in our DFT code, since our PAW files with 4f electrons in the core are only scalar-relativistic.", "The remaining notes are on the crystal's structure and ground state.", "The ground state's band edges weren't searched for again with spin–orbit coupling, so its gap with that may be too wide."]}, "run_times": {"this_property": ["Our DFT code, HSE06 single point with band energies (6 atoms, 108 k-points, bands at 2 k-points): 2.2 min on 16 vCPUs (Intel Xeon)."]}}